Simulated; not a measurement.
{"formula": "NaSe2", "space_group": "I-42d", "property": "band gap", "method": {"name": "HSE06, without phonons or spin–orbit coupling, but for the values that name the coupling", "program": "dft", "known_error": "In our tests on 150 semiconductors to which it gave 1 to 4 eV, HSE06 missed the measured gap by 0.3 eV on average, and was up to about 1 eV too narrow in ionic ones."}, "notes": ["HSE06's band edges were sought on its k-mesh, at points where the ground state's bands lie at or near their edges, and where its own levels pointed to a narrower gap. So a place that symmetry doesn't fix is usually taken from those bands, and is only rough.", "In our tests on 16 gaps under 4 eV, HSE06 with the coupling was 0.2 eV narrower than measured on average, and it can be 1 eV narrower in an ionic crystal.", "Coordinates of k are in the reciprocal axes of the conventional cell."], "values": {"band_gap_eV": 2.08, "gap_type": "indirect, but nearly direct", "valence_top_at": "near k = (0, 0, 0.5)", "conduction_bottom_at": "near k = (0.33, 0.33, 0)", "least_direct_gap_eV": 2.1, "least_direct_gap_at": "near k = (0.33, 0.33, 0)", "band_gap_with_spin_orbit_eV": 2.01}, "structure": {"cell": {"a": 10.165, "c": 11.973}, "sites": [["Na", "8c", 0, 0, 0.193], ["Na", "8d", 0.2513, 0.25, 0.125], ["Se", "16e", 0.0186, 0.2292, 0.9551], ["Se", "16e", 0.1204, 0.64, 0.6572]], "relaxed_in": "r²SCAN+rVV10", "starting_structure": "a measured one from the Crystallography Open Database"}, "ground_state": {"method": "r²SCAN+rVV10", "program": "dft", "energy_above_hull_meV_per_atom": 1, "band_gap_eV": 1.48, "magnetic_order": "none"}, "notes_on_the_results": {"notes": ["The gap with spin–orbit coupling is HSE06's, less the 0.07 eV that the coupling takes from the gap in r²SCAN on this structure."]}, "run_times": {"this_property": ["HSE06 single point with band energies (24 atoms, 3×3×3 k-mesh, bands at 5 k-points): 73 s on 32 vCPUs (AMD EPYC).", "r²SCAN single point, 2 runs (24 atoms): 18 s (16 k-points) and 36 s (4×4×4 k-mesh) on 4 vCPUs (AMD EPYC).", "r²SCAN single point with band energies, 3 runs (24 atoms, 16 k-points): from 16 s (bands at 15 k-points) to 22 s (bands at 26 k-points) on 16 vCPUs (AMD EPYC), summing to 56 s.", "r²SCAN+SOC single point with band energies (24 atoms, 16 k-points, with a search for the band edges over many further k-points): 2.0 min on 16 vCPUs (AMD EPYC).", "Together these used 89 vCPU-minutes.", "Of these, the runs added for a study of the band edges with spin–orbit coupling (methods run: r²SCAN, r²SCAN+SOC) used 50 vCPU-minutes.", "A calculation may also rest on runs that weren't added for it."]}}